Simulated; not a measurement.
{"formula": "Rb2U3TaO12", "space_group": "C2/m", "property": "band gap", "method": {"name": "HSE06, without phonons or spin–orbit coupling", "program": "dft", "known_error": "We have no test on such magnets, and in our tests on four magnetic dioxides of actinides HSE06 missed the measured gap by 0.3 eV on average."}, "notes": ["Whether the gap is direct is judged in the zone of the magnetic cell, which is twice as large as the crystal's primitive cell and folds its bands.", "Spin–orbit coupling, which is left out, splits a partly filled f shell, and may change this gap markedly.", "The remaining notes are on the crystal's structure and ground state.", "The ground state's moments on uranium are the spins alone, without the orbital moments that spin–orbit coupling brings. The real moments on uranium, and their order, may be quite different, or they may vanish.", "r²SCAN+U can choose the wrong magnetic order, or give one to a crystal that really has none.", "With a U, an order of the f orbitals can distort a crystal far more than it really does."], "caution": "The crystal's structure or ground state is in some doubt; see the notes after the results.", "structure": {"cell": {"a": 13.18, "b": 7.933, "c": 7.624, "beta": 123.57}, "sites": [["Rb", "4i", 0.3426, 0, 0.061], ["U", "2a", 0, 0, 0], ["U", "4f", 0.25, 0.25, 0.5], ["Ta", "2c", 0, 0, 0.5], ["O", "4i", 0.0632, 0, 0.803], ["O", "4i", 0.3162, 0, 0.5635], ["O", "8j", 0.1208, 0.1774, 0.558], ["O", "8j", 0.1335, 0.1965, 0.1849]], "relaxed_in": "r²SCAN+U (U = 1 eV on uranium)", "starting_structure": "a calculated one from the Alexandria database"}, "values": {"band_gap_eV": 2.86, "gap_type": "direct", "least_direct_gap_eV": 2.86, "band_gap_with_spin_orbit_eV": null, "sizes_of_the_largest_moments_within_atomic_spheres_μB": {"U": 0.86}}, "ground_state": {"method": "r²SCAN+U", "program": "dft", "energy_above_hull_meV_per_atom": 44, "band_gap_eV": 1.44, "band_gap_with_spin_orbit_eV": 1.09, "magnetic_order": "antiferromagnetic", "kind_of_order_is_decided_in_this_method": false}, "notes_on_the_results": {"notes": ["HSE06 with spin–orbit coupling isn't set up here for magnets. The change that the coupling makes in r²SCAN+U would leave a gap of 2.51 eV, but what it does to this partly filled shell there needn't hold in HSE06.", "The remaining notes are on the crystal's structure and ground state.", "The crystal's relaxation began in space group R-3m with 18 atoms in the primitive cell, and didn't keep that symmetry.", "The magnetic order is undecided, since the lowest states are too close to rank with confidence. The spins lie 7.6 Å or more apart and hardly couple, so they would be paramagnetic at all but the lowest temperatures.", "The ground state's band edges weren't searched for again with spin–orbit coupling, so its gap with that may be too wide."]}, "run_times": {"this_property": ["HSE06 single point with band energies, 2 runs (36 atoms, 15 k-points, bands at 5 k-points, spin-polarised): 9.6 to 9.9 min each on 32 vCPUs (Intel Xeon).", "PBEsol+U single point, 2 runs (36 atoms, 4 k-points, spin-polarised): 35 to 62 s each on 4 vCPUs (Intel Xeon).", "PBEsol+U search for the lowest filling of the orbitals (36 atoms, 4 k-points, spin-polarised, light settings): 6.0 min on 4 vCPUs (Intel Xeon).", "Together these used 11 vCPU-hours."]}}